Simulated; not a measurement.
{"formula": "C2H7N4O5PZn", "space_group": "P2_1/c", "property": "refractive index and optical absorption", "method": {"name": "r²SCAN+rVV10 by independent particles, moved to HSE06's gap, without excitons, local fields, phonons or spin–orbit coupling", "program": "dft", "known_error": "In our tests on 54 crystals with direct gaps over 1.2 eV, it missed the refractive index measured below the gap by 3% on average, while Abbe numbers were about a quarter too high, and absorption near the edge was often only half the measured."}, "notes": ["Local fields would lower the index and the absorption most for light polarised perpendicular to its layers. In our tests on four layered semiconductors, that index less the one within the layers was 0.2 to 0.6 too high, so a large birefringence may be half the real one, and a small one many times too small or of the wrong sign.", "The onsets share the error of HSE06's gap. In our tests on 19 crystals other than halides to which it gave over 6 eV, HSE06 missed the measured gap, mostly an edge of absorption, by 0.65 eV on average, and was usually too narrow.", "Coordinates of k are in the reciprocal axes of the conventional cell.", "The remaining notes are on the crystal's structure and ground state.", "The gap in r²SCAN+rVV10 is typically 20 to 30% too narrow, by our tests."], "structure": {"cell": {"a": 13.213, "b": 5.053, "c": 10.508, "beta": 97.06}, "sites": [["Zn", "4e", -0.0008, 0.1853, 0.1429], ["C", "4e", 0.3018, 0.194, 0.868], ["C", "4e", 0.3983, 0.69, 0.4629], ["P", "4e", 0.1268, 0.7008, 0.1189], ["O", "4e", 0.0411, 0.68, 0.6946], ["O", "4e", 0.1079, 0.0968, 0.5993], ["O", "4e", 0.1154, 0.6564, 0.4876], ["O", "4e", 0.2308, 0.7379, 0.6901], ["O", "4e", 0.4649, 0.688, 0.3893], ["N", "4e", 0.2173, 0.1673, 0.369], ["N", "4e", 0.3182, 0.5084, 0.4528], ["N", "4e", 0.3689, 0.2555, 0.7891], ["N", "4e", 0.395, 0.6396, 0.0593], ["H", "4e", 0.1725, 0.1929, 0.4402], ["H", "4e", 0.2088, 0.0042, 0.3105], ["H", "4e", 0.2557, 0.5565, 0.4966], ["H", "4e", 0.337, 0.651, 0.1158], ["H", "4e", 0.3567, 0.0817, 0.2336], ["H", "4e", 0.4332, 0.1465, 0.7914], ["H", "4e", 0.4462, 0.0116, 0.5719]], "relaxed_in": "r²SCAN+rVV10", "starting_structure": "a calculated one from the Materials Project"}, "values": {"refractive_index_at_long_wavelengths": 1.66, "electronic_permittivity": 2.77, "refractive_index_at_589_nm": 1.68, "refractive_index_at_589_nm_by_polarisation": {"at 40° from c": 1.63, "along b": 1.67, "at 33° from a": 1.75}, "birefringence_at_long_wavelengths": 0.115, "birefringence_at_589_nm": 0.119, "abbe_number": 53, "onset_of_direct_absorption_at_1_per_μm_eV": 6.2, "onset_above_band_gap_eV": 0.01, "onset_of_direct_absorption_at_10_per_μm_eV": 6.47, "direct_absorption_at_589_nm_per_μm": 0, "efficiency_of_an_ideal_solar_cell_0.5_μm_thick_by_direct_absorption_percent": 0.0}, "ground_state": {"method": "r²SCAN+rVV10", "program": "dft", "energy_above_hull_meV_per_atom": 14, "magnetic_order": "none"}, "notes_on_the_results": {"notes": ["Every transition is moved up by 1.23 eV, which makes the least direct gap 6.20 eV, as in HSE06. That is also its band gap, to within 0.02 eV.", "The transition across r²SCAN+rVV10's least direct gap, at a point near k = (0, 0.26, 0), is weak: its Kane energy 2|p|²/m is 0.10 eV, as a mean over polarisations. The first transition at that point whose mean Kane energy is 1 eV or more lies 0.63 eV higher.", "Some polarisation reaches 1 per μm at 6.20 eV, and at 6.42 eV all of them do, a spread of 0.23 eV. The first polarisation lies at 27° from a and the last at 19° from c, 89° apart.", "Up to 13 eV, the mean ε₂, smoothed by 0.1 eV, has peaks of 2.8 at 7.0 eV and 1.9 at 9.5 eV."]}, "run_times": {"this_property": ["HSE06 single point with band energies (80 atoms, 8 k-points, bands at 7 k-points): 42 s on 32 vCPUs (AMD EPYC).", "r²SCAN+rVV10 single point with independent-particle optics (80 atoms, 30 k-points, 343 bands, k·p interpolation between the k-points): 74 s on 16 vCPUs (AMD EPYC).", "r²SCAN+rVV10 single point with independent-particle optics (80 atoms, 30 k-points, 1 k-point for the optics, 124 empty bands): 51 s on 16 vCPUs (AMD EPYC).", "Together these used 56 vCPU-minutes."]}}